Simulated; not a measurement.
{"formula": "Cr2Rh3Cu", "space_group": "P4/mmm", "property": "magnetic moments under pressure", "method": {"name": "r²SCAN, from cells of slightly less and more volume with the shape and atoms relaxed, at 0 K", "program": "dft", "known_error": "In our tests of r²SCAN on three strongly magnetic metals, the net moment's fall with pressure was within 12% of the measured one in two of them, but three times too small in YFe₂, and in 29 crystals whose d ln m/d ln V was 1 or more, another meta-GGA found no magnetic order in half, and typically differed by a factor of two in the rest."}, "notes": ["r²SCAN can give V, Cr or Mn moments that are too large, or that the real metal lacks, and may then make it far too soft. In one test, on ten metals in which a third or more of the atoms were of those elements and had at least 1 μB, three bulk moduli were 24 to 43% below the measured ones, and the rest within 18%.", "The remaining notes are on the crystal's structure and ground state.", "r²SCAN puts the magnetic metals Cr, Fe and Co too low in energy beside many of their compounds, so one that has been made can seem unstable, most of all where that element is among its competing phases.", "r²SCAN can give a metal moments that are too large, or that the real one lacks, and can choose the wrong order.", "r²SCAN's large moments on Cr made several metals' volumes over 5% too large in our tests."], "structure": {"cell": {"a": 2.708, "c": 10.845}, "sites": [["Cr", "2g", 0, 0, 0.1701], ["Rh", "1c", 0.5, 0.5, 0], ["Rh", "2h", 0.5, 0.5, 0.3338], ["Cu", "1b", 0, 0, 0.5]], "relaxed_in": "r²SCAN", "starting_structure": "a calculated one from the Alexandria database"}, "values": {"log_moment_slope_with_log_volume": 1.25, "hydrostatic_bulk_modulus_GPa": 195}, "ground_state": {"method": "r²SCAN", "program": "dft", "energy_above_hull_meV_per_atom": 40, "magnetic_order": "antiferromagnetic"}, "notes_on_the_results": {"notes": ["With 2% less and more volume (steps of 0.02 in ln V), and the shape and atoms relaxed, in the same magnetic order, the pressure changes by +4.09 and −3.70 GPa, which is a bulk modulus of 195 GPa. Each 1% of volume changes a by 0.32% and c by 0.35%.", "The integral of the spin density's size, which is 1.11 μB per atom, changes by −2.56% when squeezed and by +2.44% when stretched, so d ln m/d ln V is 1.25."]}, "run_times": {"this_property": ["r²SCAN relaxation in a fixed cell, 7 runs (12 atoms, 675 k-points, spin-polarised): from 20 s (2 steps) to 38 s (3 steps) on 16 vCPUs, summing to 3.1 min."]}}